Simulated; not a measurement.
{"material": "amorphous Zr₆₃Ti₃₇", "nominal_atomic_percent": {"Ti": 37.0, "Zr": 63.0}, "how_its_cells_were_made": "The learned potential PET-MAD-S 1.6 cooled 6 melts of about 100 atoms (starting temperature 1600 to 1800 K) at 39 to 130 K/ps, with its pressure corrected to DFT's, to 45% of their starting temperature, and then to 300 K in a few ps. VASP, in r²SCAN at one k-point, without spin, then relaxed each glass's atoms and volume at 0 K. So fast a quench leaves more disorder than a real glass has, and the composition may really crystallise or unmix.", "cell": "Number 5 of 5. One cell's values scatter about the glass's.", "atoms_in_the_cell": {"Ti": 37, "Zr": 63}, "structure": {"method": "A learned potential's quench, relaxed in r²SCAN by VASP.", "cubic_cell_side_angstrom": 12.82, "positions_angstrom": {"Ti": [[7.99, 5.96, 12.8], [3.61, 6.45, 9.89], [2.18, 9.55, 0.05], [11.67, 7.48, 10.1], [12.12, 4.7, 10.37], [9.09, 7.46, 5.4], [1.5, 1.96, 1.34], [6.98, 8.41, 0.38], [3.19, 7.42, 7.2], [3.46, 12.79, 0.94], [6.65, 10.0, 11.08], [5.12, 1.65, 9.83], [0.84, 12.02, 0.46], [5.39, 11.74, 9.52], [2.51, 1.3, 11.61], [11.09, 10.12, 9.25], [2.2, 11.78, 5.52], [11.35, 1.85, 2.23], [5.26, 0.26, 12.1], [0.05, 4.01, 0.17], [10.05, 3.91, 0.62], [10.82, 11.74, 1.47], [9.19, 0.18, 3.32], [0.33, 3.94, 6.6], [4.99, 10.45, 0.46], [5.38, 9.1, 8.43], [0.04, 10.07, 2.06], [10.17, 11.46, 11.47], [9.12, 8.52, 11.33], [7.39, 0.63, 8.0], [9.28, 1.14, 0.7], [6.73, 0.52, 4.81], [10.19, 9.8, 6.66], [4.17, 8.94, 11.02], [8.51, 5.37, 7.23], [3.13, 11.41, 11.23], [2.7, 10.93, 2.7]], "Zr": [[12.23, 9.44, 12.16], [5.72, 10.94, 3.31], [4.31, 2.76, 0.68], [8.69, 8.12, 8.35], [2.24, 4.16, 11.38], [11.04, 6.35, 12.72], [4.91, 12.21, 6.74], [0.22, 2.14, 9.18], [2.78, 10.36, 7.88], [7.34, 3.0, 12.69], [8.47, 3.0, 2.91], [1.44, 8.98, 9.9], [10.33, 0.25, 8.96], [4.91, 3.11, 3.72], [4.46, 6.66, 12.72], [1.09, 6.02, 8.57], [11.46, 10.97, 4.44], [11.95, 4.81, 2.65], [12.11, 1.34, 12.2], [0.22, 11.92, 10.29], [2.68, 0.32, 8.85], [6.55, 7.12, 10.29], [5.29, 2.41, 6.85], [9.18, 5.58, 10.18], [2.47, 5.02, 1.78], [2.04, 1.67, 6.33], [6.82, 5.07, 4.9], [8.29, 2.51, 5.97], [6.53, 7.98, 3.12], [5.59, 5.35, 7.92], [12.61, 12.01, 7.21], [0.61, 0.04, 3.33], [9.98, 2.73, 10.83], [8.22, 10.92, 8.94], [7.79, 0.33, 10.98], [3.62, 8.37, 2.16], [10.04, 8.74, 1.36], [7.46, 3.2, 9.12], [0.61, 7.38, 1.93], [4.08, 6.37, 4.15], [4.1, 9.46, 5.31], [3.19, 4.54, 6.09], [3.79, 0.59, 3.87], [10.51, 3.21, 7.87], [8.74, 10.05, 3.6], [11.65, 1.68, 5.31], [1.04, 6.33, 5.01], [3.04, 3.5, 8.75], [0.09, 8.83, 7.14], [10.51, 4.61, 5.14], [6.39, 7.62, 6.16], [11.45, 7.75, 4.23], [7.21, 10.38, 6.14], [1.42, 3.22, 3.93], [11.1, 6.47, 7.45], [9.03, 6.13, 2.71], [1.32, 6.79, 11.86], [9.46, 12.43, 6.16], [6.46, 0.73, 1.93], [1.28, 9.27, 4.51], [6.05, 5.16, 1.93], [8.04, 11.04, 0.69], [5.3, 4.33, 11.0]]}}, "density": {"method": "The volume that VASP's r²SCAN gave after the learned potential's quench.", "known_error": "Against 31 measured amorphous metals it was 3% high on average, and its root-mean-square error in a change was 9%.", "g_per_cm3": 5.93}, "resistivity": {"method": "Calculated by the Kubo–Greenwood formula, in r²SCAN without spin, by our plane-wave PAW DFT code, at 500 eV on a shifted 3×3×3 mesh. The formula's delta function is broadened to a half-width of 0.1 eV at 1/e of its height. The conductivity is averaged over the axes. The structure is VASP's relaxed one, with no thermal motion, so the temperature enters only by the Fermi function. Spin–orbit coupling, localisation beyond the cell, and a real sample's impurities, voids and surfaces are left out.", "known_error": "It narrowly missed our bar on 93 measured amorphous metals with under 40% of Mn, Fe and Co. It was about 10% low on average, and the root-mean-square error of the logarithm was 26% (32% among films), against 53% for one constant. By a split made afterwards, the 71 that are based on transition metals give 21% against 28%, with 83% of clearly different pairs in the right order, where our bar is 85%. All ten that measure over 300 µΩ cm came out at 0.4 to 0.7 of that. Only one of the 93 held nitrogen, and none was a boride or phosphide of an early transition metal.", "cautions": ["Some of these results are doubtful; see the notes after them."], "at_300_k_microohm_cm": 157.0, "at_other_broadenings_microohm_cm": {"0.05 eV": 169.0, "0.2 eV": 152.0, "0.4 eV": 147.0}, "notes_on_the_results": {"cautions": ["In this cell, the program found no broadening at which the conductivity is level at 300 K.", "Among the checked alloys that were calculated at 100 to 200 µΩ cm, one constant did as well as this method (22%), so a small difference from another such alloy may not be real."]}}, "density_of_states": {"method": "Our sums over the same levels, in r²SCAN without spin, by our plane-wave PAW DFT code, each broadened by exp(−x²/s²) with s = 0.15 eV, and counting both spins.", "known_error": "It wasn't checked against measurements. A measured Sommerfeld coefficient is larger than the bare one, by the electrons' coupling to vibrations and spins.", "at_the_fermi_level_per_ev_and_atom": 1.2}, "run_times": ["r²SCAN ground state and Kubo–Greenwood sums in our DFT code (100 atoms): 421 s on 16 vCPUs (AMD EPYC)."]}